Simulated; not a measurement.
{"formula": "BS", "space_group": "R-3m", "property": "spin–orbit splittings at the band edges", "method": {"name": "r²SCAN with spin–orbit coupling", "program": "dft", "known_error": "In our tests on 11 semiconductors with no atom heavier than tellurium, r²SCAN's split-off energies were typically 5% under the measured ones (in Carrier and Wei, arXiv:cond-mat/0403409), while its gaps are usually too narrow, and its spin splittings have had only one test against measurement (Sakano et al., arXiv:1205.3005)."}, "notes": ["The bands, and so the gap, were made self-consistent with spin–orbit coupling, with no atom moved.", "The crystal has an inversion, which with time reversal keeps every level twofold, so no band's spins are split.", "Coordinates of k are in the reciprocal axes of the conventional cell.", "The remaining notes are on the crystal's structure and ground state.", "The gap in r²SCAN+rVV10 is typically 20 to 30% too narrow, by our tests."], "values": {"r²SCAN_gap_without_the_coupling_eV": 2.26, "r²SCAN_gap_with_the_coupling_eV": 2.25, "valence_top_at": "zone-boundary point k = (0, 0, 1.5)", "conduction_bottom_at": "near k = (0, 0.34, 0.47)", "valence_spin_splitting_meV": 0, "valence_spin_splitting_coefficient_α_eV_Å": 0, "conduction_spin_splitting_meV": 0, "conduction_spin_splitting_coefficient_α_eV_Å": 0}, "measured": ["Measured: band gap 3.1 eV (rhombohedral layered r-BS, powder, 300 K, UV-visible absorption spectroscopy).", "Measured: optical gap 3.1 eV (rhombohedral (r-BS), powder, absorption onset at 400 nm, p-type, UV-vis absorption)."], "structure": {"cell": {"a": 3.05, "c": 20.443}, "sites": [["B", "6c", 0, 0, 0.0415], ["S", "6c", 0, 0, 0.251]], "relaxed_in": "r²SCAN+rVV10", "starting_structure": "a calculated one from the Open Quantum Materials Database"}, "ground_state": {"method": "r²SCAN+rVV10", "program": "dft", "energy_above_hull_meV_per_atom": 0, "magnetic_order": "none"}, "notes_on_the_results": {"notes": ["Without the coupling, neither edge is a threefold level that lies clear of the other bands, so no split-off energy is given."]}, "run_times": {"this_property": ["r²SCAN single point, 2 runs (4 atoms): 1 s (200 k-points) and 2 s (722 k-points) on 4 vCPUs (AMD EPYC).", "r²SCAN single point with band energies, 2 runs (4 atoms, 200 k-points): 1 s (bands at 105 k-points) and 1 s (bands at 34 k-points) on 4 vCPUs (AMD EPYC).", "r²SCAN+SOC single point with band energies (4 atoms, 200 k-points, with a search for the band edges): 10 s on 4 vCPUs (AMD EPYC).", "Together these used 60 vCPU-seconds."]}}